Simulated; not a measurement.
{"formula": "YPdSi", "space_group": "Pmmn", "property": "core-level shift in X-ray photoemission", "of": {"line": "Pd 3d", "reference": "palladium, in space group 225"}, "method": {"name": "r²SCAN without spin–orbit coupling, with a core electron lifted to the Fermi level on one atom in a supercell of 48 atoms, and the valence electrons relaxed (ΔSCF). Our own script subtracts the reference crystal's result", "program": "VASP 6.6.1", "known_error": "In our tests on 43 lines of metals it missed the measured shifts by 0.3 eV on average, and Pd's and Pt's in intermetallics were about 0.6 too high."}, "notes": ["The sites of Pd are numbered as the structure lists them, and a value without a site is the mean over its atoms.", "A positive shift is a higher binding energy than the reference's. The initial-state part is from the level's depth in the ground state, and the screening part is positive where the hole is screened less well than in the reference. Satellites, vibrations and surfaces are left out.", "The level's depth is from the crystal's own cell, and the screening part from two runs of the supercell with the same settings, with the hole and without. There the hole's atom is a species of its own, and the others may have softer PAW files.", "The reference was calculated at its measured structure."], "structure": {"origin_choice": 2, "cell": {"a": 4.322, "b": 13.996, "c": 7.437}, "sites": [["Y", "2a", 0.25, 0.25, 0.1995], ["Y", "2b", 0.25, 0.75, 0.2081], ["Y", "4e", 0.25, 0.002, 0.2891], ["Pd", "4e", 0.25, 0.1419, 0.5762], ["Pd", "4e", 0.25, 0.5947, 0.9186], ["Si", "4e", 0.25, 0.1036, 0.9077], ["Si", "4e", 0.25, 0.6576, 0.5904]], "relaxed_in": "r²SCAN", "starting_structure": "a calculated one from the Materials Project"}, "values": {"binding_energy_from_the_fermi_level_eV": 336.9, "binding_energy_shift_eV": 1.82, "initial_state_part_eV": 1.12, "screening_part_eV": 0.7, "binding_energy_from_the_fermi_level_by_site_eV": {"Pd1": 336.99, "Pd2": 336.82}, "binding_energy_shift_by_site_eV": {"Pd1": 1.91, "Pd2": 1.74}, "initial_state_part_by_site_eV": {"Pd1": 1.17, "Pd2": 1.07}, "screening_part_by_site_eV": {"Pd1": 0.74, "Pd2": 0.67}, "counted_from": "the Fermi level", "reference_counted_from": "the Fermi level"}, "ground_state": {"method": "r²SCAN", "program": "our DFT code", "energy_above_hull_meV_per_atom": 0, "magnetic_order": "none"}, "run_times": {"this_property": ["VASP, r²SCAN ground state with its core levels, 2 runs: 15 s (1 atom, 24×24×24 k-mesh) and 12 min (24 atoms, 216 k-points) on 16 vCPUs (AMD EPYC).", "VASP, r²SCAN ΔSCF core-level binding energy from a ground state and a core-hole run, 3 runs: from 4.9 min (27 atoms, 4×4×4 k-mesh) to 16 min (48 atoms, 32 k-points) on 16 vCPUs (AMD EPYC), summing to 35 min.", "Together these used 13 vCPU-hours.", "Its runs, timed or not, include those on its reference."]}}